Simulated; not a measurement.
{"formula": "KNaRuBr6", "space_group": "P312", "property": "band gap", "method": {"name": "HSE06, without phonons or spin–orbit coupling", "program": "dft", "known_error": "In our one test on a magnet of a 4d or 5d metal HSE06's gap was about 2 eV wider than the measured one, and in 44 magnetic insulators of 3d metals it missed by 0.7 eV on average."}, "notes": ["Whether the gap is direct is judged in the zone of the magnetic cell, which is twice as large as the crystal's primitive cell and folds its bands.", "The remaining notes are on the crystal's structure and ground state.", "r²SCAN+rVV10 can choose the wrong magnetic order, or give one to a crystal that really has none."], "caution": "The crystal's structure or ground state is in some doubt; see the notes after the results.", "structure": {"cell": {"a": 7.11, "c": 6.616}, "sites": [["K", "1a", 0, 0, 0], ["Na", "1d", "1/3", "2/3", 0.5], ["Ru", "1f", "2/3", "1/3", 0.5], ["Br", "6l", 0.3885, 0.0425, 0.7201]], "relaxed_in": "r²SCAN+rVV10", "starting_structure": "a calculated one from the Alexandria database"}, "values": {"band_gap_eV": 1.6, "gap_type": "direct", "least_direct_gap_eV": 1.6}, "ground_state": {"method": "r²SCAN+rVV10", "program": "dft", "energy_above_hull_meV_per_atom": 65, "band_gap_eV": 0.38, "magnetic_order": "antiferromagnetic"}, "notes_on_the_results": {"notes": ["The remaining notes are on the crystal's structure and ground state.", "In its magnetic order, a distortion strains the crystal by up to 0.5% and shifts atoms by up to 0.04 Å, which is averaged out in the structure that is given.", "The ground state leaves out spin–orbit coupling, which is strong on Ru, and can change or remove the moments, and with them the order and any gap."]}, "run_times": {"this_property": ["HSE06 single point with band energies (18 atoms, 18 k-points, bands at 6 k-points, spin-polarised): 1.9 min on 32 vCPUs (Intel Xeon)."]}}